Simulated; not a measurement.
{"property": "core-level binding energies and their shifts (XPS)", "surface": "Mo(110), with half a layer of O in threefold hollows (2×1)", "species": "What this step leaves on the surface.", "step": "Dissociative adsorption, on Mo(110), with half a layer of O in threefold hollows (2×1): Si₂Cl₆ dissociates at its bond to SiCl₃", "equation": "Si₂Cl₆ → SiCl₃* + SiCl₃*", "notation": "A star marks what is bound to the surface. SiCl₃ is trichlorosilyl.", "molecules": ["Si₂Cl₆, hexachlorodisilane (HCDS)"], "structure_from": "r²SCAN+rVV10 in our DFT code relaxed it, after a search with a learned potential. In that functional the step's energy is -2.40 eV, where a negative one is downhill. That doesn't show that the step occurs, and the product may have lower forms.", "series": ["Core levels after a step on several surfaces: Si₂Cl₆ dissociates at its bond to SiCl₃, changing the surface"], "slab": "The slab was cut from the bulk crystal, with 4 atomic layers. The lowest 2 are held at the bulk's places. Here its cell has 64 Mo, 8 O, 2 Si and 6 Cl in all, on 1.12 nm², which makes 0.89 of the added species per nm². The pattern of O is borrowed from W(110).", "definition": "A binding energy is the energy that takes one electron out of that atom's core shell, with the other electrons relaxed and the nuclei held, as in the main line of an X-ray photoelectron spectrum (XPS). It counts from the Fermi level. For a shift from a gas, the clean face's work function is added. A shift is this line less the other, so that a positive one is a higher binding energy. Its initial-state part is the change in the depth of the shell's Kohn–Sham level without a hole, and its final-state part is the rest, which is negative where the hole is better screened. Satellites, multiplets and vibrations are left out.", "method": "Plane-wave PAW DFT in VASP 6.6.1, in r²SCAN, RPBE and PBEsol, all on that one structure, with a cutoff of 450 eV, real-space projectors, Gaussian smearing of 0.15 eV, a Γ-centred 3×3 mesh, and the Coulomb kernel cut off across the vacuum. The PAW files are Mo_sv, O, Si_GW and Cl_GW. Each energy is the difference of two self-consistent total energies, with and without the hole (ΔSCF). The hole is spherical and has no spin, and the rest of the core is frozen. The runs have no spin. The electron goes to the Fermi level. Our own classical correction, for a charge and its mirror image with the calculated dipole, takes out the repulsion of the hole's periodic images. Charges are Bader's, from critic2, and count the hole's own. They're only a rough guide to a shift, since a hole makes its atom's basin swell, and the border between two atoms of one element moves easily. So a species' gain of Bader electrons overstates what the hole draws from the slab, most of all where its atom is bonded to the surface. A bond here is a distance within about 0.4 Å of the sum of two covalent radii.", "scale": "The calculation gives only differences, so each functional is made to match one measured line of each element, which no shift depends on: Si 2p3/2 at 107.1 eV in SiH4 gas (our estimate from the 107.3 eV that Ozaki et al., 2016 give for Si 2p, which we take for the doublet's centre); Cl 2p3/2 at 207.39 eV in HCl gas (as given by Beach, 1985); O 1s at 539.9 eV in H2O gas (as given by Ozaki et al., 2016); Mo 3d5/2 at 227.9 eV from the Fermi level in molybdenum (as given by the X-Ray Data Booklet).", "known_errors": "Our lab check was on faces of metals, clean and with atoms or small molecules. r²SCAN missed 19 measured shifts of the substrate's own top atoms by 0.07 eV on average, or 20% of their mean size (RPBE by 0.06 eV and PBEsol by 0.06 eV), and by 0.1 at most, and had the right sign in 15 of the 15 of 0.2 eV or more. It missed 34 binding energies by 0.20 eV on average, or 0.05% (RPBE by 0.26 eV and PBEsol by 0.27 eV), and by 0.7 at most. In a change of those from one species or surface to another it missed by 0.29 eV, or 23% of the changes' mean size. That met our own marks. It had no case like this one, with such a species on this sort of substrate, so these values' errors may be larger. On the molecules by which we chose the PAW files, r²SCAN's shifts differed on average from those of all-electron PySCF, whose whole core relaxes, by 0.18 eV for Si (7%; 6 molecules; 0.11 eV in the final-state part alone), 0.09 eV for Cl (3%; 7 molecules; 0.03 eV in the final-state part alone), 0.03 eV for O (2%; 8 molecules; 0.05 eV in the final-state part alone) and 0.17 eV for Mo (3%; 4 molecules; 0.04 eV in the final-state part alone). In tests on Al, Cu or Ru, a line moved by 0.02 eV on average and 0.07 at most with the holes twice as far apart, at the same coverage (6 holes, in PBEsol); by 0.01 eV on average and 0.02 at most with a finer k-mesh (6 holes, in PBEsol); by 0.04 eV on average and 0.14 at most with a cutoff of 600 eV and exact projectors (6 holes, in r²SCAN). At the top of a tall species the holes' distance moved one by 0.11 eV. No thicker slab of a metal was tested. No shift of a surface species from a free molecule was checked against measurements, and such a one also has the error of the face's vacuum level. The lines are for this coverage, and include the field of the species in the other cells. In three PBEsol tests outside metals, a quarter of the coverage moved a line by 0.14 to 0.37 eV, or 14 to 27% of the species' change to the vacuum level. A line also depends on its structure: bonds 0.02 Å shorter moved one molecule's Hf 4f by 0.22 eV.", "substrate": {"about": "Its own lines are of a hole in a supercell of 64 atoms of the bulk crystal, at the slab's calculated lattice. The scales' crystals have lattices of their own, so even a pure metal's line can differ a little from the one that sets its scale.", "binding_energy_eV": {"Mo 3d5/2": {"r²SCAN": 227.9, "RPBE": 227.9, "PBEsol": 227.9}}, "clean_face's_work_function_eV": {"r²SCAN": 5.09, "RPBE": 4.9, "PBEsol": 5.16}, "work_function_with_the_species_in_r²SCAN_eV": 4.76}, "lines": [{"line": "Si 2p3/2", "atom": "Si1", "which_is": "Si in Cl3Si, bonded to 3 Cl, and to O of the surface", "atoms_like_it_with_itself": 2, "bond_lengths_ang": {"Cl": [2.02, 2.03, 2.03], "surface O": [1.64]}, "height_over_the_clean_face's_outermost_heavy_atom_ang": 1.9, "binding_energy_eV": {"r²SCAN": 103.42, "RPBE": 103.2, "PBEsol": 103.15}, "shifts": [{"from": "free Si2Cl6's Si bonded to 3 Cl and Si", "eV": {"r²SCAN": -0.67, "RPBE": -0.85, "PBEsol": -0.75}, "initial-state_part_in_r²SCAN_eV": 0.85, "final-state_part_in_r²SCAN_eV": -1.52}], "in_r²SCAN": {"bader_charge_without_and_with_the_hole_e": [2.98, 2.47], "species'_gain_of_bader_electrons_with_the_hole": 0.67, "correction_for_the_hole's_images_already_included_eV": -0.04}}, {"line": "Cl 2p3/2", "atom": "Cl2", "which_is": "Cl in Cl3Si, bonded to Si", "atoms_like_it_with_itself": 6, "bond_lengths_ang": {"Si": [2.03]}, "height_over_the_clean_face's_outermost_heavy_atom_ang": 2.6, "binding_energy_eV": {"r²SCAN": 200.29, "RPBE": 200.25, "PBEsol": 200.18}, "shifts": [{"from": "free Si2Cl6's Cl bonded to Si", "eV": {"r²SCAN": -1.08, "RPBE": -1.18, "PBEsol": -1.09}, "initial-state_part_in_r²SCAN_eV": 0.42, "final-state_part_in_r²SCAN_eV": -1.5}], "in_r²SCAN": {"bader_charge_without_and_with_the_hole_e": [-0.74, -0.04], "species'_gain_of_bader_electrons_with_the_hole": 0.38, "range_of_the_like_atoms'_initial-state_shifts_from_this_one_eV": [-0.11, 0.03], "correction_for_the_hole's_images_already_included_eV": -0.1}}, {"line": "O 1s", "atom": "O3", "which_is": "surface O bonded to 3 Mo, and to Si of the species", "atoms_like_it_with_itself": 2, "bond_lengths_ang": {"Mo": [2.17, 2.27, 2.28], "species Si": [1.64]}, "height_over_the_clean_face's_outermost_heavy_atom_ang": 0.3, "binding_energy_eV": {"r²SCAN": 531.9, "RPBE": 531.86, "PBEsol": 532.05}, "in_r²SCAN": {"bader_charge_without_and_with_the_hole_e": [-1.46, -0.92], "correction_for_the_hole's_images_already_included_eV": -0.02}}], "agreement_of_the_functionals": {"shifts_whose_sign_they_agree_on": 2, "shifts_whose_sign_they_disagree_on": 0, "their_mean_span": "0.14 eV, or 16% of the shifts' mean size"}, "clean_face's_top_atoms'_binding_energies_in_r²SCAN_eV": ["O bonded to 3 Mo, 0.0 Å deep: 530.12"], "structure": {"about": "In Å, with z along the outward normal. The atoms with lines are numbered, and the rest of the species and the slab's nearest atoms follow.", "cell_ang": [[10.891, 0.0, 0.0], [-3.63, 10.268, 0.0], [0.0, 0.0, 21.0]], "atoms": ["Si1 0.00 0.00 0.00", "Cl2 -2.69 -3.43 0.61", "O3 -4.58 -2.82 -1.63", "Si -4.58 -3.05 0.00", "Cl 1.23 1.55 0.44", "Cl 0.66 -1.63 0.98", "Cl -1.90 0.40 0.57", "Cl -5.26 -1.40 0.94", "Cl -5.83 -4.58 0.44", "O 0.01 -0.23 -1.62", "Mo -3.20 -3.70 -3.05", "Mo -4.10 -1.14 -3.08", "Mo -6.09 -3.56 -3.17", "O -3.72 -5.34 -1.94", "O -5.51 -0.19 -1.96", "O -10.08 -2.77 -1.97", "O -11.87 2.38 -1.95", "Mo -6.95 -1.02 -3.13", "Mo -10.47 1.44 -3.10", "Mo -9.55 -1.12 -3.06"]}, "run_times": ["the ground state of a slab in VASP, in PBEsol and then RPBE and then r²SCAN (80 atoms): 2,521 s on 16 vCPUs (AMD EPYC).", "a core hole of a slab in VASP, in PBEsol and then RPBE and then r²SCAN, 3 runs (80 atoms): 2,621 to 3,997 s each on 16 vCPUs (AMD EPYC)."]}